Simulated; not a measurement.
{"formula": "HfZrO4", "space_group": "P2_1", "property": "a dopant's or impurity's charge states, levels and formation energy", "of": {"defect": "Sc on Zr's site"}, "series": ["Guests on Zr's site in HfZrO4 (P2_1)", "Sc on Zr's site in different crystals"], "results": {"r²SCAN": {"method": {"name": "r²SCAN supercell at one k-point, searched from several starting structures in PBEsol, corrected for its size, and set against HSE06's band edges, with the energies of the states that are stable or nearly so from a larger supercell of 192 atoms", "program": "VASP 6.6.1 for the supercells and the alignment of the band edges, and our DFT code for the host's permittivities, gap in HSE06 and competing phases, with our own scripts for the search, the relaxations and the size correction", "known_error": "As it's run here, 23 levels of single acceptors were 0.20 eV from measured ones on average, or 48% of their mean depth, and mostly too deep. It gave no value for 1 more, which may be the harder ones. The tests of the method as it's run here weren't blind: the calculation, and our rules for which values count, were refined after results on those cases had been seen, though nothing was fitted to them. With earlier builds and no larger supercell, a blind test missed our pass mark on 15 acceptors, whose depths were 0.20 eV from measured ones on average (75% of the mean depth), and mostly too large. Localised holes have come out as much as 0.8 eV too deep, which for Zn in Ga₂O₃ was 108% of the measured depth. Formation energies were checked only for 8 interstitial 3d metals in Si, and were 0.43 eV (16%) from measured ones on average, and mostly too low.", "formation_energies": "They are VASP's, all lowered by 0.05 eV, which is our DFT code's difference from it on single points at a charge of −1, each with its own elements. That is because VASP's PAW files here are lighter."}, "values": {"host_band_gap_in_HSE06_eV": 5.71, "stable_charges": [1, 0, -1], "transition_levels": [{"charges": "+1/0", "rests_on": "the carrier's orbital in the distorted cell without it, which avoids self-interaction", "above_valence_band_eV": 0.87, "below_conduction_band_eV": 4.84}, {"charges": "0/-1", "rests_on": "the carrier's orbital in the distorted cell without it, which avoids self-interaction", "above_valence_band_eV": 0.88, "below_conduction_band_eV": 4.83, "kind": "hole localised at the defect"}], "formation_energy_with_fermi_level_at_valence_band_top_eV": {"+1": 0.75, "0": 1.62, "-1": 2.5}, "formation_energy_with_fermi_level_in_mid_gap_eV": -0.35, "growth_for_these_energies": {"favours_the_defect": "most", "chemical_potentials_from_elements_at_0_K_eV": {"Sc": -8.01, "Zr": -9.04}, "in_equilibrium_with": ["the phases into which the crystal would decompose, in its place", "O₂ gas at 1000 K and 1 bar", "solid ZrO₂ from the Materials Project", "solid Sc₂O₃ from the Materials Project"]}, "unpaired_electrons": {"+1": 0, "0": 1, "-1": 0}, "capture_of_a_carrier": {"charge_before": 0, "captures": "electron", "zero_phonon_line_eV": 4.83, "relaxation_energy_eV": 1.08, "mean_phonon_energy_meV": 53, "huang_rhys_factor": 20.3, "classical_barrier_to_nonradiative_capture_eV": 3.23, "emission_peak_if_radiative_eV": 3.74, "emission_width_at_300_K_eV": 0.64}, "further_charges_may_be_stable": true}, "bader_charges": {"method": "Bader's partition of r²SCAN's density in our DFT code, on VASP's structures and spins, in units of e. They are usually much smaller than formal charges.", "by_the_cell's_charge": {"+1": {"guest": 2.11, "atom_that_it_replaces": 2.69, "nearest_neighbours": [{"element": "O", "count": 7, "mean_charge": -1.18, "in_the_perfect_crystal": -1.36}]}, "−1": {"guest": 2.14, "atom_that_it_replaces": 2.69, "nearest_neighbours": [{"element": "O", "count": 7, "mean_charge": -1.36, "in_the_perfect_crystal": -1.36}]}}}, "second_code": {"method": "Our DFT code repeated the stable states in r²SCAN as single points on VASP's structures and spins, with its own PAW files and its own energies of the elements. It then searched each for a lower electronic state, with the spin free and the atoms held. The structures, the band edges, any change in a larger supercell and any hydrogen-like estimate are taken from the first calculation, so those aren't checked. For a localised carrier only the closed shell at its structure was repeated, since its energy is taken from that.", "levels_above_valence_band": {"(+1/0)": {"VASP_eV": 0.87, "dft_eV": 0.93, "difference_as_percent_of_the_gap": 1.2}, "(0/−1)": {"VASP_eV": 0.88, "dft_eV": 0.9, "difference_as_percent_of_the_gap": 0.3}}, "formation_energy_from_the_elements_in_mid_gap": {"VASP_eV": 0.73, "dft_eV": 0.68, "difference_as_percent": -6.8}, "search_by_charge": {"+1": "It found no state more than 0.05 eV lower.", "−1": "It found no state more than 0.05 eV lower."}}}, "HSE06": {"method": {"name": "HSE06 supercell at one k-point, with the atoms relaxed from where r²SCAN left them after a search in PBEsol, and corrected for its size, with r²SCAN's changes of energy in a larger supercell of 192 atoms", "program": "Our DFT code, after the semilocal runs in VASP 6.6.1, with our own scripts for the search, the relaxations and the size correction", "known_error": "As it's run here, 22 levels of single acceptors were 0.12 eV from measured ones on average, or 29% of their mean depth. It gave no value for 2 more, which may be the harder ones. The tests of the method as it's run here weren't blind: the calculation, and our rules for which values count, were refined after results on those cases had been seen, though nothing was fitted to them. It usually binds a localised hole less deeply than the study in r²SCAN does."}, "values": {"host_band_gap_eV": 5.74, "stable_charges": [1, -1], "transition_levels": [{"charges": "+1/-1", "above_valence_band_eV": 1.04, "below_conduction_band_eV": 4.7}], "further_charges_may_be_stable": true}}, "DD-RSH-CAM": {"method": {"name": "DD-RSH-CAM supercell at one k-point, with the atoms relaxed from where r²SCAN left them after a search in PBEsol, and corrected for its size, with r²SCAN's changes of energy in a larger supercell of 192 atoms", "program": "Our DFT code, after the semilocal runs in VASP 6.6.1, with our own scripts for the search, the relaxations and the size correction", "known_error": "As it's run here, 20 levels of single acceptors were 0.53 eV from measured ones on average, or 122% of their mean depth, and mostly too deep. We count that as a miss. It gave no value for 4 more, which may be the harder ones. The tests of the method as it's run here weren't blind: the calculation, and our rules for which values count, were refined after results on those cases had been seen, though nothing was fitted to them. Localised holes have come out over 1 eV too deep, which for Li in MgO is over 150% of the measured depth."}, "values": {"host_band_gap_eV": 6.72, "stable_charges": [1, -1], "transition_levels": [{"charges": "+1/-1", "above_valence_band_eV": 1.73, "below_conduction_band_eV": 4.99}], "further_charges_may_be_stable": true}}}, "formation_energy_from_the_elements_in_mid_gap": {"about": "The guest comes from its element at 0 K, and any atom that it replaces returns to its own, so no compound limits their chemical potentials. The Fermi level is in the middle of HSE06's gap, and each method has its own lowest charge there. The elements have r²SCAN's structures and magnetic orders in each method, but for weak moments and moves worth under 0.05 eV, and any change that r²SCAN found in a larger supercell is added in each. Unless it's noted otherwise, the r²SCAN and rev-vdW-DF2 values are VASP's, shifted by our DFT code's difference from it on single points in r²SCAN. The HSE06 value comes from the same code and supercells as its levels, with no dispersion forces. The rev-vdW-DF2 value comes from single points in VASP on r²SCAN's structures and spins, at each charge within 0.5 eV of the lowest in r²SCAN. HSE06's and rev-vdW-DF2's formation energies haven't been checked against measurements. HSE06's value rests on elemental Sc and Zr, and a hybrid is poorly suited to a metal with partly filled d bands.", "r²SCAN": {"program": "VASP, shifted towards our DFT code", "charge": -1, "energy_eV": 0.68}, "HSE06": {"program": "our DFT code", "charge": -1, "energy_eV": 0.64, "by_charge_with_fermi_level_at_valence_band_top_eV": {"+1": 1.43, "−1": 3.51}}, "rev-vdW-DF2": {"program": "VASP, shifted towards our DFT code", "charge": -1, "energy_eV": 0.53}, "agreement": {"on_the_sign": "they agree", "spread_eV": 0.15, "spread_as_percent_of_the_mean_size": 24}}, "explaining_quantities": {"about": "These are for the first supercell, and the charges that came out stable, except those whose energy is only an estimate. Each functional relaxes from the last one's structure, and stops once it's predicted to gain under 8 meV more (16 in r²SCAN, after its first step), so distances may be a few hundredths of an Å off its own minimum, or still the last one's. One k-point can split bonds that should be equal, by as much as 6% for a soft centre in a narrow gap, and so a splitting of that size doesn't show a real distortion. A guest's move off its site may be false too. Orbitals are Kohn–Sham ones at the supercell's one k-point, which misses the band edges, and count from that functional's own valence-band top with no correction for the cell's charge, so they aren't transition levels. The nearest atoms needn't all be bonded.", "host_band_edges_on_r²SCAN's_structure_with_the_mean_potentials_aligned": {"r²SCAN": {"valence_band_top_eV": 0.0, "conduction_band_bottom_eV": 4.57}, "HSE06": {"valence_band_top_eV": -0.73, "conduction_band_bottom_eV": 4.98}}, "host_static_permittivity_in_r²SCAN_principal_values": [20.5, 24.6, 25.8], "r²SCAN": {"moments_and_shares": "within VASP's atomic spheres", "nearest_atoms_of_the_replaced_atom_Å": {"O": [2.04, 2.14, 2.14, 2.15, 2.17, 2.27, 2.27]}, "by_charge": {"+1": {"no_atom_moved_in_this_functional": true, "nearest_atoms_Å": {"O": [2.04, 2.09, 2.15, 2.21, 2.26, 2.29]}, "guest_off_its_site_Å": 0.3, "largest_move_of_a_host_atom_Å": 0.93, "the_cell's_moment_μB": 0, "highest_filled_orbital": {"eV": -0.08, "percent_on_the_guest": 0}, "lowest_empty_orbital": {"eV": 3.46, "percent_on_the_guest": 2}}, "0": {"nearest_atoms_Å": {"O": [2.12, 2.14, 2.15, 2.16, 2.17, 2.18, 2.32]}, "guest_off_its_site_Å": 0.14, "largest_move_of_a_host_atom_Å": 0.1, "percent_of_the_trapped_carrier_on_the_guest": 1}, "-1": {"no_atom_moved_in_this_functional": true, "nearest_atoms_Å": {"O": [2.06, 2.15, 2.16, 2.18, 2.19, 2.27, 2.35]}, "guest_off_its_site_Å": 0.03, "largest_move_of_a_host_atom_Å": 0.06, "the_cell's_moment_μB": 0, "highest_filled_orbital": {"eV": -0.04, "percent_on_the_guest": 0}, "lowest_empty_orbital": {"eV": 4.62, "percent_on_the_guest": 1}}}}, "HSE06": {"moments_and_shares": "Hirshfeld's and Voronoi's, in our DFT code", "nearest_atoms_of_the_replaced_atom_Å": {"O": [2.04, 2.13, 2.14, 2.15, 2.16, 2.25, 2.26]}, "by_charge": {"+1": {"nearest_atoms_Å": {"O": [2.04, 2.07, 2.14, 2.2, 2.26, 2.28]}, "guest_off_its_site_Å": 0.3, "largest_move_of_a_host_atom_Å": 0.94, "the_cell's_moment_μB": 0, "highest_filled_orbital": {"eV": -0.09, "percent_on_the_guest": 0}, "lowest_empty_orbital": {"eV": 5.37, "percent_on_the_guest": 3}}, "-1": {"nearest_atoms_Å": {"O": [2.06, 2.14, 2.15, 2.17, 2.18, 2.26, 2.35]}, "guest_off_its_site_Å": 0.04, "largest_move_of_a_host_atom_Å": 0.06, "the_cell's_moment_μB": 0, "highest_filled_orbital": {"eV": -0.07, "percent_on_the_guest": 0}, "lowest_empty_orbital": {"eV": 5.8, "percent_on_the_guest": 0}}}}, "DD-RSH-CAM": {"moments_and_shares": "Hirshfeld's and Voronoi's, in our DFT code", "nearest_atoms_of_the_replaced_atom_Å": {"O": [2.03, 2.12, 2.12, 2.13, 2.16, 2.25, 2.29]}, "by_charge": {"+1": {"nearest_atoms_Å": {"O": [2.03, 2.07, 2.14, 2.17, 2.29, 2.3]}, "guest_off_its_site_Å": 0.29, "largest_move_of_a_host_atom_Å": 0.99, "the_cell's_moment_μB": 0, "highest_filled_orbital": {"eV": -0.08, "percent_on_the_guest": 0}, "lowest_empty_orbital": {"eV": 6.55, "percent_on_the_guest": 2}}, "-1": {"nearest_atoms_Å": {"O": [2.06, 2.14, 2.14, 2.17, 2.18, 2.26, 2.39]}, "guest_off_its_site_Å": 0.04, "largest_move_of_a_host_atom_Å": 0.06, "the_cell's_moment_μB": 0, "highest_filled_orbital": {"eV": -0.07, "percent_on_the_guest": 0}, "lowest_empty_orbital": {"eV": 6.79, "percent_on_the_guest": 0}}}}}, "structure": {"host": {"relaxed_in": "r²SCAN", "relaxed_by": "our DFT code", "cell": {"a": 5.051, "b": 5.078, "c": 5.266, "beta": 90.03}, "sites": [["Hf", "2a", 0.2324, 0, 0.032], ["Zr", "2a", 0.234, 0.501, 0.4687], ["O", "2a", 0.0368, 0.2497, 0.7328], ["O", "2a", 0.0386, 0.7501, 0.7708], ["O", "2a", 0.428, 0.1385, 0.3663], ["O", "2a", 0.4337, 0.6431, 0.1328]], "starting_structure": "an ordered model of a disordered alloy, made by putting other elements into a structure from the Materials Project or the Crystallography Open Database and relaxing it with the learned potential PET-OMat"}, "defect_in_r²SCAN": {"supercell_vectors_Å": [[-0.005, 0.0, 10.532], [10.099, 0.0, 5.265], [-0.002, 10.155, 5.266]], "the_16_nearest_atoms_from_the_guest_by_charge_Å": {"+1": [["O", -0.81, -1.17, 1.42], ["O", 1.78, 0.99, -0.04], ["O", -1.18, -1.14, -1.3], ["O", -1.12, 1.44, -1.14], ["O", 1.18, -1.78, -0.55], ["O", -0.74, 1.41, 1.6], ["O", 1.44, 0.93, -1.52], ["O", 1.88, -1.54, 2.03], ["Zr", -2.13, -2.42, 0.32], ["O", -3.03, 0.82, 0.83], ["Hf", 0.25, -2.4, -2.3], ["Hf", -2.09, 0.14, 2.63], ["Hf", -2.1, 0.16, -2.66], ["Zr", -2.08, 2.68, 0.31], ["Hf", 0.18, 2.76, -2.32], ["O", 1.31, 0.9, 3.41]], "0": [["O", -0.9, -1.23, 1.47], ["O", -1.3, 1.33, -1.05], ["O", 1.75, 0.77, 0.97], ["O", -1.29, -1.24, -1.22], ["O", 1.1, -1.81, -0.49], ["O", 1.15, 0.8, -1.67], ["O", -0.9, 1.34, 1.66], ["Hf", 0.11, -2.49, -2.22], ["O", 1.81, -1.77, 2.17], ["Zr", -2.24, -2.48, 0.4], ["Hf", 0.11, 2.57, -2.21], ["Hf", -2.24, 0.06, -2.57], ["Zr", -2.23, 2.59, 0.39], ["O", -3.23, 0.76, 0.94], ["Hf", -2.23, 0.05, 2.68], ["O", 1.11, 3.32, -0.49]], "-1": [["O", 1.7, 0.73, 0.91], ["O", -1.01, -1.25, 1.43], ["O", 0.97, -1.85, -0.54], ["O", 1.03, 0.79, -1.75], ["O", -1.39, 1.3, -1.07], ["O", -1.4, -1.26, -1.25], ["O", -1.04, 1.32, 1.64], ["O", 1.66, -1.79, 2.12], ["Hf", -0.02, -2.51, -2.26], ["Hf", -0.02, 2.54, -2.26], ["Zr", -2.36, -2.49, 0.35], ["O", 0.97, 3.29, -0.53], ["Zr", -2.36, 2.54, 0.34], ["Hf", -2.35, 0.03, -2.6], ["Hf", -2.36, 0.02, 2.63], ["O", -3.37, 0.72, 0.89]]}}}, "notes": {"on all the methods": ["Charges from +1 to −1 were calculated, in a supercell of 96 atoms whose images lie 10.5 Å apart. There, at one mean-value k-point, away from Γ, VASP relaxed 42 defect structures with PBEsol, and then, with r²SCAN, the best at each charge that the defect held. A relaxation stops, often at its first step in the second functional, once it is predicted to gain under 4 meV more in the first or 8 meV in the second (16 after its first step), and that gain is counted. One that runs out of steps may have up to 50 meV left. The size correction (after Kumagai and Oba) uses a static permittivity of 20 to 26 by axis. Of the structures in PBEsol, 16 began from random distortions, at charges of +1 and −1, and ten of these came to no usable end. Where PBEsol left other forms near the best there, the lowest few were relaxed in r²SCAN too. That stage found no clearly lower state that is counted.", "The search didn't go past a charge of +1, at which two O are bonded to each other. Such a state can often take a further hole, so a higher charge may be stable.", "This Sc has no valence electron left to give once the defect's charge is −1, so at +1 the further holes are on the host's atoms.", "Only the nearest neighbours are listed, so longer bonds may be left out.", "Every value leaves out spin–orbit coupling, which in r²SCAN narrows the host's gap by 0.03 eV (1%).", "The host was relaxed with its symmetry kept. On a coarser k-mesh that both codes took, VASP's gap with the supercell's PAW files differs from our DFT code's in HSE06 by −0.027 eV (−0.5%), and in DD-RSH-CAM by −0.045 eV (−0.7%). The conduction-band bottom is set by our DFT code's gap, so depths below it from VASP's cells would change by as much against VASP's own.", "DD-RSH-CAM's share of exact exchange comes from the electronic permittivity in r²SCAN, and wasn't made self-consistent. Fitted to the screening in the random-phase approximation on r²SCAN's bands, its inverse range is 1.51 Å⁻¹.", "The search can still miss a lower structure. In 91 settled defects of a random sample, twelve further random starting structures at each charge that they held lowered the least energy at some Fermi level by over 0.1 eV in 11, in r²SCAN's first supercell. The median of those falls was 0.4 eV (17% of the gap), and the largest 1.9 eV. Counting unstable charges too, 27 of 424 states fell by over 0.1 eV. This record's values include no such further random structures.", "To scale any error here, 0.1 eV is 1.8% of this crystal's gap in HSE06. The tests and other runs of ours that the methods' notes cite mostly used earlier builds of the programs."], "on r²SCAN": ["Aligned by the mean electrostatic potential, HSE06's valence-band top lies 0.73 eV below r²SCAN's, and its conduction-band bottom 0.41 eV above r²SCAN's, whose gap is 4.57 eV with the supercell's settings. Unless it is said below, a deep level stays put while those edges move, so its depth changes by that edge's shift.", "With r²SCAN, VASP also relaxed the states that are stable or nearly so in a larger supercell, of 192 atoms whose images lie 14.3 Å apart, and corrected them likewise. That changed their energies by −0.02 eV at +1, +0.02 eV at 0 with the hole trapped and +0.01 eV at −1. The results include those changes, while the structures and the relaxation that follows a capture are the first cell's. Any other charge takes the change of the nearest one that was repeated without a trapped carrier. Counting from the valence-band top, the first cell alone gave (+1/0) at 0.83 eV; (0/−1) at 0.88 eV.", "At the level (0/−1) the hole is localised on a single O (one with 1 Hf, 1 Sc and 1 Zr neighbours). Its energy is taken from the orbital that it empties, in the distorted cell with that orbital filled, since r²SCAN would spread it out, and moves with the valence-band top from r²SCAN to HSE06.", "At a charge of −1, it has 7 O at 2.06 to 2.35 Å, where Zr had 7 O at 2.04 to 2.26 Å. At a charge of 0 the defect has the localised hole. 67% of its orbital is on one O, with 11% on another O nearby. The first O's bond to Sc, of 2.06 Å, lengthens by 0.09 Å, its bond to Hf, of 2.09 Å, lengthens by 0.13 Å, and its bond to Zr, of 2.11 Å, lengthens by 0.14 Å.", "These energies put the crystal 19 meV per atom above its competing phases of other formulas, which is within the functional's error, so it is taken as level with them, which narrows the chemical potentials' range or fixes them.", "At a charge of 0 the defect can capture an electron from the conduction-band bottom, which frees 4.83 eV. The atoms then move, by 2.4 amu^½ Å in mass-weighted distance, and give 1.08 eV to phonons, so the emission peaks at 3.74 eV. Of that relaxation, 0.30 eV is the correction for the cell's size, mostly for the ions' polarisation beyond it. The motion and its forces are only those within the cell. By the forces that set off that motion, the phonons' mean energy is 53 meV, and so the Huang–Rhys factor is 20. That makes the band 0.57 eV wide at half its height in the cold, and 0.64 eV at 300 K. The two states' parabolas cross 3.2 eV up, which is the classical barrier to capture without light. Any error in HSE06's gap passes into these energies. Stiff modes rule the phonons' mean energy, so the Huang–Rhys factor is a lower bound. The electron is taken from its band's edge, though by this method it first traps itself in this crystal, by 0.38 eV, which would lower the zero-phonon line by as much. In our tests of an earlier version of this method in GaN, emission peaks were 0.15 to 0.9 eV too low, or 4 to 26% of its gap.", "Where Sc has a partly filled d or f shell, its levels are less sure, since r²SCAN misplaces such a shell.", "By this method a hole also traps itself in the perfect crystal, by 0.58 eV, so no more than the rest of its depth binds it to the defect.", "O₂ is taken as no richer than at 1000 K and 1 bar, and all else is at 0 K. With the Fermi level less than 3.21 eV below the conduction-band bottom its energy is below zero, so it would form until it had pushed the Fermi level back.", "The charge 0 is stable by only 0.01 eV, which is within this method's error, so it may not be stable at all. HSE06 often makes so wide a gap too narrow, by a few tenths of an eV or, in the widest, by over 2 eV, so levels may lie further from one edge or both than is given, and one just inside the true gap may be missed. The edges' error also passes into the formation energies of charged states, and of those with a shallow or localised carrier.", "The chemical potentials rest on energies at 0 K in r²SCAN, by our DFT code, of the elements, the host and any competing phases, each relaxed within its symmetry and searched for lower magnetic states in small cells. Those phases were picked from lists of known and predicted crystals by earlier calculations and learned potentials' estimates, so one may have been missed. Unmeasured cells that seem to be only the host with a little of the guest weren't counted."], "on HSE06": ["Our DFT code then relaxed the perfect cell and four of the defect's structures in HSE06, on the same lattice. The perfect cell's atoms moved by up to 0.02 Å, which gained 0.13 eV, and the defect's structures were given the same moves beforehand. The valence-band top and the gap of 5.74 eV are HSE06's by our DFT code for the crystal's own cell, whose atoms were relaxed likewise, but on a k-mesh and with its symmetry kept. That widened the gap by 0.03 eV.", "At each structure's end our DFT code searched for a lower electronic state, with the net spin free. The atoms were held in that search, so it can miss a state that is lower only once they have moved. For the states that count it found none more than 0.03 eV lower.", "With r²SCAN, VASP also relaxed the states that are stable or nearly so in a larger supercell, of 192 atoms whose images lie 14.3 Å apart, and corrected them likewise. That changed their energies by −0.02 eV at +1, +0.02 eV at 0 and +0.01 eV at −1. HSE06 wasn't run in that cell, and its energies at those charges are given the same changes. Any other charge takes the change of the nearest one that was repeated without a trapped carrier. Where its own hole is spread and not trapped, that state takes the change of the one without it.", "As the Fermi level rises through the gap, the defect's charge goes from +1 to −1. (+1/−1) lies 1.04 eV above the valence-band top and 4.70 eV below the conduction-band bottom. It takes more than one electron at once (negative U), and there the charge 0 lies 0.32 eV higher.", "Counting from the valence-band top, the study from r²SCAN's energies, in HSE06's gap of 5.71 eV on r²SCAN's structure, has (+1/0) at 0.87 eV; (0/−1) at 0.88 eV. That study's energy at a charge of 0 isn't plain r²SCAN's, whose self-interaction tends to spread a carrier. The trapped hole's energy is taken from its orbital, as calculated in the same structure without that carrier.", "At a charge of −1, it has 7 O at 2.06 to 2.35 Å, where Zr had 7 O at 2.03 to 2.26 Å.", "The defect's own relaxation in HSE06 gained 0.04 eV at +1, 0.02 eV at 0 and 0.01 eV at −1. With self-interaction taken out, the study in r²SCAN traps a hole 0.88 eV from the valence-band top, at a charge of 0. Methods can differ by half an eV or more on such a carrier, even on one structure.", "The following capture's numbers are only for information, and aren't settled, since one of its two states isn't counted as stable. At a charge of 0 the defect can capture an electron from the conduction-band bottom, which frees 5.02 eV. The atoms then move, by 2.7 amu^½ Å in mass-weighted distance, and give 1.28 eV to phonons, so the emission peaks at 3.74 eV. Of that relaxation, 0.33 eV is the correction for the cell's size, mostly for the ions' polarisation beyond it. The motion and its forces are only those within the cell. By the forces that set off that motion, the phonons' mean energy is 53 meV, and so the Huang–Rhys factor is 24. That makes the band 0.61 eV wide at half its height in the cold, and 0.70 eV at 300 K. The two states' parabolas cross 2.7 eV up, which is the classical barrier to capture without light. Any error in HSE06's gap passes into these energies. This capture is at the level (0/−1), 0.72 eV above the valence-band top and 5.02 eV below the conduction-band bottom. That isn't among the levels above, since the state at a charge of 0 misses being stable by 0.32 eV where it comes nearest. In that state, with one unpaired electron and 76% of the atoms' spin on one O, it has 7 O at 2.10 to 2.32 Å, where Zr had 7 O at 2.03 to 2.26 Å.", "Where Sc has a partly filled d or f shell, its levels are less sure, since its starting structures and spins come from semilocal functionals, and a hybrid too can misplace such a shell.", "HSE06 often makes so wide a gap too narrow, by a few tenths of an eV or, in the widest, by over 2 eV, so levels may lie further from one edge or both than is given, and one just inside the true gap may be missed."], "on DD-RSH-CAM": ["Our DFT code then relaxed the perfect cell and four of the defect's structures in DD-RSH-CAM, on the same lattice. The perfect cell's atoms moved by up to 0.06 Å, which gained 0.25 eV, and the defect's structures were given the same moves beforehand. The valence-band top and the gap of 6.72 eV are DD-RSH-CAM's by our DFT code for the crystal's own cell, whose atoms were relaxed likewise, but on a k-mesh and with its symmetry kept. That widened the gap by 0.06 eV. DD-RSH-CAM's share of exact exchange falls from 100% at short range to 20% at long range, which is the inverse of the crystal's electronic permittivity, and is half way between at 0.3 Å. Where a band edge is made of d levels whose shell isn't full, DD-RSH-CAM's gap can be far too wide: by 1 to 3 eV in the monoxides from MnO to NiO (Liu et al., 2020, J. Phys.: Condens. Matter 32, 015502). In our tests it is 0.7 eV too wide in TiO₂, whose shell is empty, and in LiCoO₂, whose cobalt has no moment, it is 6.5 eV where HSE06 gives 4.2.", "At each structure's end our DFT code searched for a lower electronic state, with the net spin free. The atoms were held in that search, so it can miss a state that is lower only once they have moved. For the states that count it found none more than 0.03 eV lower.", "With r²SCAN, VASP also relaxed the states that are stable or nearly so in a larger supercell, of 192 atoms whose images lie 14.3 Å apart, and corrected them likewise. That changed their energies by −0.02 eV at +1, +0.02 eV at 0 and +0.01 eV at −1. DD-RSH-CAM wasn't run in that cell, and its energies at those charges are given the same changes. Any other charge takes the change of the nearest one that was repeated without a trapped carrier. Where its own hole is spread and not trapped, that state takes the change of the one without it.", "As the Fermi level rises through the gap, the defect's charge goes from +1 to −1. (+1/−1) lies 1.73 eV above the valence-band top and 4.99 eV below the conduction-band bottom. It takes more than one electron at once (negative U), and there the charge 0 lies 0.18 eV higher.", "Counting from the valence-band top, the study from r²SCAN's energies, in HSE06's gap of 5.7 eV, has (+1/0) at 0.87 eV; (0/−1) at 0.88 eV. That puts (+1/0) 4.84 eV and (0/−1) 4.83 eV below HSE06's conduction-band bottom. That study's energy at a charge of 0 isn't plain r²SCAN's, whose self-interaction tends to spread a carrier. The trapped hole's energy is taken from its orbital, as calculated in the same structure without that carrier.", "At a charge of −1, it has 7 O at 2.06 to 2.39 Å, where Zr had 7 O at 2.03 to 2.29 Å.", "The defect's own relaxation in DD-RSH-CAM gained 0.07 eV at +1, 0.04 eV at 0 and 0.01 eV at −1. With self-interaction taken out, the study in r²SCAN traps a hole 0.88 eV from the valence-band top, at a charge of 0. Methods can differ by half an eV or more on such a carrier, even on one structure.", "The following capture's numbers are only for information, and aren't settled, since one of its two states isn't counted as stable. At a charge of 0 the defect can capture an electron from the conduction-band bottom, which frees 5.18 eV. The atoms then move, by 2.9 amu^½ Å in mass-weighted distance, and give 1.45 eV to phonons, so the emission peaks at 3.73 eV. Of that relaxation, 0.34 eV is the correction for the cell's size, mostly for the ions' polarisation beyond it. The motion and its forces are only those within the cell. By the forces that set off that motion, the phonons' mean energy is 53 meV, and so the Huang–Rhys factor is 27. That makes the band 0.65 eV wide at half its height in the cold, and 0.74 eV at 300 K. The two states' parabolas cross 2.4 eV up, which is the classical barrier to capture without light. Any error in DD-RSH-CAM's gap passes into these energies. This capture is at the level (0/−1), 1.54 eV above the valence-band top and 5.18 eV below the conduction-band bottom. That isn't among the levels above, since the state at a charge of 0 misses being stable by 0.18 eV where it comes nearest. In that state, with one unpaired electron and 83% of the atoms' spin on one O, it has 7 O at 2.10 to 2.36 Å, where Zr had 7 O at 2.03 to 2.29 Å.", "Where Sc has a partly filled d or f shell, its levels are less sure, since its starting structures and spins come from semilocal functionals, and a hybrid too can misplace such a shell."]}, "run_times": ["HSE06 single point, with a search for lower states, in our DFT code, 2 runs (96 atoms): 450 to 774 s each on 8 vCPUs (AMD EPYC, Intel Xeon).", "HSE06 relaxation, with a search for lower states, in our DFT code, 5 runs (96 atoms): 505 to 4,329 s each on 8 vCPUs (AMD EPYC, Intel Xeon).", "HSE06 band edges of the host in our DFT code (12 atoms): 17 s on 16 vCPUs (AMD EPYC).", "HSE06 relaxation of the host's own cell in our DFT code (12 atoms): 60 s on 8 vCPUs (Intel Xeon).", "HSE06 band edges of the host in our DFT code (12 atoms): 54 s on 8 vCPUs (Intel Xeon).", "DD-RSH-CAM single point, with a search for lower states, in our DFT code, 2 runs (96 atoms): 403 to 1,252 s each on 8 vCPUs (AMD EPYC).", "DD-RSH-CAM relaxation, with a search for lower states, in our DFT code, 5 runs (96 atoms): 1,147 to 11,170 s each on 8 vCPUs (AMD EPYC, Intel Xeon).", "DD-RSH-CAM band edges of the host in our DFT code (12 atoms): 31 s on 16 vCPUs (AMD EPYC).", "DD-RSH-CAM relaxation of the host's own cell in our DFT code (12 atoms): 119 s on 8 vCPUs (AMD EPYC).", "DD-RSH-CAM band edges of the host in our DFT code (12 atoms): 67 s on 8 vCPUs (AMD EPYC).", "HSE06 single point of a reference in our DFT code, 2 runs (2 atoms): 34 to 41 s each on 8 vCPUs (AMD EPYC).", "r²SCAN single point, with a search for lower states, in our DFT code, 4 runs (96 atoms): 56 to 230 s each on 8 vCPUs (AMD EPYC, Intel Xeon).", "r²SCAN single point of a reference in our DFT code, 2 runs (2 atoms): 8 to 11 s each on 8 vCPUs (AMD EPYC)."]}